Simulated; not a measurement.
{"material": "amorphous Sn₇₈Al₂₂ oxide", "family": "amorphous oxide semiconductors", "design": {"base": "Sn", "second": "Al", "second_percent": 22, "third": null, "third_percent": 0, "fourth": null, "fourth_percent": 0}, "nominal_atomic_percent": {"Al": 7.61, "O": 65.4, "Sn": 26.99}, "method": "One cell of this glass, which learned potentials quenched from the melt and DFT then relaxed. One cell's values scatter about the glass's. Springs kept the hot anions from pairing. So fast a quench leaves more disorder than a real glass has, and the composition may really crystallise or unmix. VASP then calculated the cells in r²SCAN+rVV10 at one k-point, without spin. A learned potential proposes how the ions follow a strain or a field, and directions in which it slides are pinned. That can leave one cell's modulus a fifth too high. The moduli are Voigt's averages, an upper bound. Neighbours are counted within 1.32 times the cation's usual distance to its three nearest anions, and their means are over the cations. The mean bond length averages each kind of bond's median. The formation energy is from the elements' crystals and molecules, with no correction. The electrons' responses are plain r²SCAN's. The spectrum is of independent electrons on a finer mesh, with the empty bands raised by HSE06's shift. Tauc's line is fitted where α is 30,000 to 200,000 per cm, and no gap is given where it ends well below the cells' lowest transitions. The index is at 633 nm, from ε∞ in a finite field, with that spectrum's dispersion.", "check_against_measurements": {"summary": "Against measurements on dense films and bulk glasses of oxides and oxynitrides, this method's mean error, and its root-mean-square error in a change, were: density 1% low and 5% (45 cases); Young's modulus 18% low and 21% (29 cases); index 1% high and 3% (34 cases); dielectric constant κ 3% low and 37% (76 cases); Tauc gap 13% low and 23% (31 cases, and 1 with no value). Over amorphous materials of all sorts, they were 1% high and 2% for 50 bond lengths, and 1% high and 13% for 53 coordination numbers. No formation energy or thermal conductivity was compared.", "properties": {"density": {"bar": "met", "least_change_taken_as_resolved": "12%"}, "Young's modulus": {"bar": "missed, with an error in a change of 21% (23% among films), against a bar of 11% and 64% for predicting no change", "least_change_taken_as_resolved": "26%"}, "refractive index": {"bar": "missed, with an error in a change of 4.1% among films, against a bar of 3.5% and 19% for predicting no change", "least_change_taken_as_resolved": "7%"}, "dielectric constant κ": {"bar": "missed, with an error in a change of 37% (45% among films), against a bar of 15% and 90% for predicting no change", "least_change_taken_as_resolved": "57%"}, "mean bond length": {"bar": "missed, with an error in a change of 2.7% among films, against a bar of 2% and 22% for predicting no change", "least_change_taken_as_resolved": "4%"}, "mean coordination number": {"bar": "missed, with an error in a change of 13% (15% among films), against a bar of 10% and 69% for predicting no change", "least_change_taken_as_resolved": "17%"}}}, "atoms_in_the_cell": {"Al": 8, "O": 68, "Sn": 28}, "density_g_per_cm3": 6.028, "youngs_modulus_gpa": 113.592, "mean_coordination": 5.528, "mean_bond_length_angstrom": 2.016, "formation_energy_ev_per_atom": -2.017, "bulk_modulus_gpa": 115.297, "shear_modulus_gpa": 42.519, "failures": [], "structure_from_the_learned_potential": {"cubic_cell_side_angstrom": 10.86, "positions_angstrom": {"Al": [[0.946, 0.696, 5.422], [6.712, 0.792, 3.465], [7.327, 7.236, 8.383], [4.541, 5.018, 10.262], [10.413, 7.74, 6.165], [1.539, 3.584, 4.07], [7.441, 8.998, 5.361], [0.04, 3.856, 6.26]], "O": [[3.368, 6.581, 4.399], [1.266, 6.374, 10.271], [7.639, 5.513, 7.93], [6.492, 5.33, 4.735], [0.602, 0.058, 8.716], [0.801, 7.498, 4.917], [10.138, 3.366, 1.537], [9.047, 0.619, 8.047], [10.166, 8.51, 10.418], [8.953, 3.664, 6.195], [6.76, 10.185, 6.519], [3.254, 3.743, 3.453], [10.064, 6.052, 1.472], [10.082, 8.347, 2.513], [1.044, 9.964, 4.076], [3.239, 0.881, 2.045], [4.473, 10.779, 7.591], [9.098, 0.304, 10.544], [4.652, 2.195, 0.154], [10.123, 6.002, 6.515], [7.282, 7.384, 6.412], [9.269, 8.755, 5.34], [8.866, 2.939, 9.246], [10.661, 0.3, 2.178], [6.08, 8.221, 4.382], [1.787, 4.157, 5.769], [6.358, 1.97, 8.042], [0.304, 2.013, 6.566], [0.637, 2.435, 10.259], [5.694, 2.287, 2.853], [3.047, 0.472, 10.149], [8.913, 6.089, 4.058], [2.239, 3.981, 0.699], [10.628, 8.145, 7.852], [6.193, 10.726, 9.993], [7.163, 1.764, 5.047], [7.465, 2.104, 0.444], [3.547, 4.105, 9.105], [0.336, 4.088, 8.007], [7.928, 8.921, 8.636], [2.32, 7.075, 1.831], [3.963, 6.63, 10.035], [1.51, 9.476, 0.619], [7.43, 7.825, 1.934], [4.532, 5.535, 6.988], [2.526, 2.029, 8.108], [10.641, 3.474, 4.429], [1.95, 10.293, 6.305], [4.342, 9.024, 0.71], [6.159, 4.285, 10.094], [4.568, 4.729, 1.144], [7.714, 6.716, 10.146], [2.802, 8.772, 8.978], [10.065, 0.577, 4.955], [5.605, 7.781, 8.421], [9.917, 5.328, 9.919], [1.227, 5.088, 3.048], [2.002, 6.265, 7.468], [1.915, 1.739, 4.303], [7.727, 10.145, 3.934], [5.083, 0.426, 4.544], [3.964, 8.205, 6.326], [4.334, 2.621, 5.862], [8.367, 1.582, 2.893], [7.48, 4.623, 1.669], [5.957, 10.594, 2.068], [5.195, 6.669, 2.574], [3.427, 9.29, 3.312]], "Sn": [[1.768, 10.415, 2.259], [0.328, 6.126, 8.498], [10.797, 6.587, 3.259], [3.227, 3.796, 7.107], [2.704, 2.516, 10.177], [9.72, 9.961, 3.648], [8.975, 7.574, 0.688], [3.921, 1.884, 3.797], [5.106, 6.701, 5.39], [8.185, 5.51, 5.972], [9.038, 2.276, 4.695], [4.657, 0.201, 0.528], [2.565, 7.925, 0.053], [10.651, 2.026, 8.498], [2.517, 8.617, 4.951], [7.145, 6.077, 2.906], [3.651, 7.139, 8.081], [0.386, 4.627, 0.494], [7.615, 1.33, 9.417], [9.432, 1.609, 1.167], [5.73, 1.183, 6.358], [6.038, 3.312, 1.176], [2.555, 10.719, 8.246], [6.009, 9.699, 8.303], [5.293, 8.715, 2.523], [9.794, 9.775, 8.98], [3.333, 5.56, 2.561], [8.039, 4.705, 9.719]]}}, "structure_relaxed_by_dft": {"cubic_cell_side_angstrom": 10.843, "positions_angstrom": {"Al": [[0.946, 0.698, 5.407], [6.707, 0.794, 3.456], [7.318, 7.226, 8.386], [4.527, 5.011, 10.253], [10.394, 7.702, 6.144], [1.518, 3.582, 4.047], [7.434, 8.978, 5.346], [0.02, 3.899, 6.242]], "O": [[3.363, 6.573, 4.398], [1.284, 6.349, 10.27], [7.659, 5.512, 7.934], [6.472, 5.302, 4.719], [0.603, 0.053, 8.692], [0.8, 7.472, 4.902], [10.126, 3.358, 1.563], [9.04, 0.613, 8.037], [10.186, 8.455, 10.372], [8.922, 3.652, 6.201], [6.745, 10.168, 6.491], [3.249, 3.757, 3.467], [10.016, 6.046, 1.46], [10.063, 8.341, 2.498], [1.041, 9.941, 4.066], [3.24, 0.905, 2.038], [4.467, 10.768, 7.583], [9.069, 0.259, 10.552], [4.661, 2.187, 0.139], [10.123, 5.952, 6.479], [7.259, 7.364, 6.403], [9.254, 8.725, 5.321], [8.857, 2.935, 9.216], [10.657, 0.31, 2.169], [6.082, 8.193, 4.37], [1.767, 4.169, 5.736], [6.352, 1.955, 8.031], [0.282, 2.029, 6.528], [0.614, 2.414, 10.254], [5.692, 2.293, 2.851], [3.034, 0.46, 10.143], [8.89, 6.081, 4.049], [2.222, 3.937, 0.725], [10.63, 8.102, 7.827], [6.193, 10.704, 9.982], [7.155, 1.759, 5.044], [7.473, 2.119, 0.437], [3.532, 4.092, 9.106], [0.379, 4.081, 7.992], [7.936, 8.904, 8.61], [2.291, 7.074, 1.847], [3.96, 6.627, 10.032], [1.488, 9.466, 0.628], [7.402, 7.837, 1.927], [4.544, 5.525, 6.99], [2.48, 2.028, 8.102], [10.602, 3.493, 4.414], [1.948, 10.284, 6.29], [4.333, 9.007, 0.708], [6.143, 4.287, 10.073], [4.547, 4.71, 1.15], [7.713, 6.716, 10.141], [2.775, 8.755, 8.959], [10.05, 0.567, 4.945], [5.6, 7.782, 8.416], [9.915, 5.289, 9.898], [1.211, 5.074, 3.012], [2.033, 6.2, 7.478], [1.901, 1.743, 4.28], [7.707, 10.118, 3.916], [5.072, 0.434, 4.531], [3.952, 8.199, 6.321], [4.298, 2.625, 5.877], [8.362, 1.569, 2.887], [7.466, 4.627, 1.654], [5.961, 10.588, 2.057], [5.181, 6.659, 2.555], [3.438, 9.276, 3.31]], "Sn": [[1.777, 10.417, 2.257], [0.339, 6.113, 8.5], [10.767, 6.573, 3.242], [3.175, 3.824, 7.108], [2.69, 2.5, 10.178], [9.7, 9.95, 3.631], [8.96, 7.597, 0.692], [3.917, 1.906, 3.796], [5.1, 6.69, 5.391], [8.156, 5.49, 5.965], [9.028, 2.268, 4.697], [4.659, 0.199, 0.519], [2.55, 7.918, 0.063], [10.651, 2.031, 8.467], [2.512, 8.603, 4.939], [7.127, 6.077, 2.897], [3.655, 7.136, 8.079], [0.384, 4.619, 0.516], [7.616, 1.327, 9.403], [9.432, 1.606, 1.155], [5.708, 1.191, 6.345], [6.029, 3.307, 1.171], [2.554, 10.705, 8.232], [6.019, 9.697, 8.279], [5.301, 8.709, 2.512], [9.794, 9.759, 8.971], [3.326, 5.561, 2.559], [8.03, 4.696, 9.728]]}}, "run_times": ["melt and quench on the learned potential PET-MAD-S 1.6, 6 runs (101 to 104 atoms): 5,962 to 11,098 s each on 4 vCPUs (AMD EPYC).", "r²SCAN+rVV10 relaxation in VASP, 6 runs (101 to 104 atoms): 336 to 3,031 s each on 16 vCPUs (AMD EPYC, Intel Xeon).", "r²SCAN response to a field in VASP, 4 runs (101 to 104 atoms): 1,099 to 1,752 s each on 16 vCPUs (AMD EPYC, Intel Xeon).", "r²SCAN+rVV10 force constants in VASP, 4 runs (101 to 104 atoms): 688 to 1,071 s each on 16 vCPUs (AMD EPYC, Intel Xeon).", "r²SCAN+rVV10 elastic constants in VASP, 6 runs (101 to 104 atoms): 899 to 1,753 s each on 16 vCPUs (AMD EPYC, Intel Xeon).", "HSE06 levels in VASP, 4 runs (101 to 104 atoms): 199 to 370 s each on 16 vCPUs (AMD EPYC, Intel Xeon).", "r²SCAN optical spectrum in VASP, 4 runs (101 to 104 atoms): 1,218 to 3,673 s each on 16 vCPUs (AMD EPYC, Intel Xeon).", "r²SCAN response to a field in VASP (again, by damped steps, as the Born charges had missed their sum rule) (104 atoms): 4,516 s on 16 vCPUs (AMD EPYC)."]}